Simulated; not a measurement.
{"formula": "K2HgCl4·H2O", "space_group": "Pbam", "property": "surface energy and band edges", "of": {"face": "(1 0 1)", "termination": "K, with KH at 0.17 Å beneath it as cut"}, "method": {"name": "r²SCAN on a slab, with HSE06 for the band edges that are marked so", "program": "dft", "known_error": "In our tests on ten faces, ionisation energies were on average 0.4 eV off in HSE06 and 0.8 in r²SCAN, and up to 1.1 and 1.7 too low (MgO), and seven faces' affinities 0.3 and 0.4 eV off on average, and up to 0.9 and 1.2; the surface energy is untested."}, "notes": ["The cut breaks 8.5 K–Cl (3.17 to 3.36 Å), 2.8 Hg–Cl (2.79 to 3.23 Å) and 1.4 K–O (2.83 Å) bonds per nm², besides 1.4 H–Cl (2.27 Å) and 1.4 K–O (3.39 Å) contacts, for the two new faces together.", "The slab is bare and stoichiometric. A learned potential (PET-OMat) chose its cut and starting positions, from which r²SCAN relaxed it, with its middle held. A reconstruction may have been missed.", "The values leave out spin–orbit coupling.", "The remaining notes are on the crystal's structure and ground state.", "The gap in r²SCAN is typically 20 to 30% too narrow, by our tests."], "caution": "Some of these results are doubtful; see the notes after them.", "values": {"surface_energy_J_per_m2": 0.15, "ionisation_energy_eV": 6.42, "electron_affinity_eV": 3.3, "ionisation_energy_hse06_eV": 6.94, "electron_affinity_hse06_eV": 2.98, "gap_at_face_eV": 3.12, "tensile_surface_stress_averaged_over_directions_N_per_m": 0.2, "outer_atoms_move_out_from_slab_middle_A": {"K": -0.21}}, "structure": {"cell": {"a": 8.25, "b": 11.718, "c": 8.847}, "sites": [["K", "4g", 0.0807, 0.3436, 0], ["K", "4h", 0.1028, 0.3068, 0.5], ["Hg", "4e", 0, 0, 0.2304], ["O", "4f", 0, 0.5, 0.2317], ["H", "8i", 0.0879, 0.5232, 0.2983], ["Cl", "4g", 0.2041, 0.0764, 0], ["Cl", "4h", 0.2494, 0.0602, 0.5], ["Cl", "8i", 0.1189, 0.8119, 0.2527]], "relaxed_in": "r²SCAN", "starting_structure": "a measured one from the Crystallography Open Database", "slab": {"atoms": 120, "thickness_A": 18.1, "surface_cell": {"a": 11.72, "b": 12.1, "gamma": 90.0}}}, "ground_state": {"method": "r²SCAN", "program": "dft", "energy_above_hull_meV_per_atom": 0, "magnetic_order": "none"}, "notes_on_the_results": {"notes": ["The face is weakly bound and r²SCAN lacks long-range dispersion forces, so its surface energy may be too low."]}, "run_times": {"this_property": ["The learned potential PET-OMat, first guess at the structure, which DFT may not use (40 atoms): 8 s on 4 vCPUs (AMD EPYC).", "The learned potential PET-OMat, screening and relaxations of candidate slabs, 3 runs (at most 128 atoms): from 99 s (1 face) to 22 min (13 faces) on 16 vCPUs, summing to 27 min.", "r²SCAN relaxation in a fixed cell, 8 runs (4 k-points, cell with vacuum): from 23 s (40 atoms, 6 steps) to 3.2 min (80 atoms, 12 steps) on 16 vCPUs, summing to 11 min.", "r²SCAN single point, 14 runs: from 7 s (40 atoms, 3×3×3 k-mesh) to 49 s (120 atoms, 6 k-points, cell with vacuum) on 16 vCPUs, summing to 6.9 min.", "r²SCAN single point, 3 runs (40 atoms): from 39 s (18 k-points) to 48 s (16 k-points) on 4 vCPUs (Intel Xeon), summing to 2.2 min.", "r²SCAN single point with band energies, 4 runs (cell with vacuum): from 73 s to 1.9 min (both of those: 120 atoms, 6 k-points, bands at 14 k-points) on 16 vCPUs (AMD EPYC), summing to 6.2 min.", "r²SCAN single point with band energies (40 atoms, 8 k-points, bands at 1 k-point): 36 s on 4 vCPUs (Intel Xeon).", "HSE06 single point with band energies (40 atoms, 8 k-points, bands at 1 k-point): 21 s on 32 vCPUs (Intel Xeon).", "HSE06 single point, 4 runs (cell with vacuum): from 38 s (40 atoms, 4 k-points) to 1.7 min (80 atoms, 4 k-points) on 16 vCPUs (AMD EPYC), summing to 5.5 min.", "Together these used 15 vCPU-hours.", "These runs were for 4 cuts of its faces together."]}}